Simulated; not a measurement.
{"formula": "SrLa2Cr2O7", "space_group": "I4/mmm", "property": "band gap and magnetic moments under pressure", "method": {"name": "r²SCAN+U (U = 1 eV on Cr), from cells of slightly less and more volume with the shape and atoms relaxed, at 0 K", "program": "dft", "known_error": "In our tests of r²SCAN on nine mostly stiff crystals without moments, the gap's dE/d ln V was on average 1.0 eV from the measured one and its dE/dP 7 meV per GPa, though a soft crystal's error per GPa can be many times that, and those tests say nothing of a magnet's slopes."}, "notes": ["The remaining notes are on the crystal's structure and ground state.", "In our tests on oxides, the gap in r²SCAN with a U missed measured ones by 0.5 eV on average, and was about as often too wide as too narrow.", "r²SCAN+U can choose the wrong magnetic order, or give one to a crystal that really has none."], "values": {"gap_slope_with_pressure_meV_per_GPa": -32.3, "gap_slope_with_log_volume_eV": 5.43, "least_direct_gap_slope_with_log_volume_eV": 5.32, "log_moment_slope_with_log_volume": 0.25, "hydrostatic_bulk_modulus_GPa": 168}, "structure": {"cell": {"a": 3.894, "c": 20.166}, "sites": [["Sr", "2a", 0, 0, 0], ["La", "4e", 0, 0, 0.1798], ["Cr", "4e", 0, 0, 0.4041], ["O", "2b", 0, 0, 0.5], ["O", "4e", 0, 0, 0.2984], ["O", "8g", 0, 0.5, 0.1019]], "relaxed_in": "r²SCAN+U (U = 1 eV on Cr)", "starting_structure": "a guess, made by putting other elements into a known structure and scaling its cell"}, "ground_state": {"method": "r²SCAN+U", "program": "dft", "energy_above_hull_meV_per_atom": 18, "band_gap_eV": 2.17, "magnetic_order": "antiferromagnetic"}, "notes_on_the_results": {"notes": ["With 2% less and more volume (steps of 0.02 in ln V), and the shape and atoms relaxed, in the same magnetic order, the pressure changes by +3.51 and −3.21 GPa, which is a bulk modulus of 168 GPa. Each 1% of volume changes a by 0.34% and c by 0.32%.", "The r²SCAN+U gap changes by −110 meV when squeezed and by +107 meV when stretched, so dE/d ln V is 5.43 eV and dE/dP is −32.3 meV per GPa.", "The least direct gap changes by −108 meV when squeezed and by +105 meV when stretched, so its dE/d ln V is 5.32 eV and its dE/dP is −31.7 meV per GPa.", "The integral of the spin density's size, which is 0.50 μB per atom, changes by −0.50% when squeezed and by +0.50% when stretched, so d ln m/d ln V is 0.25."]}, "run_times": {"this_property": ["r²SCAN+U relaxation in a fixed cell, 6 runs (24 atoms, 189 k-points, spin-polarised): from 36 s (2 steps) to 63 s (5 steps) on 16 vCPUs (AMD EPYC), summing to 5.0 min.", "r²SCAN+U single point with band energies, 3 runs (24 atoms, 189 k-points, bands at 34 k-points, spin-polarised): 23 to 27 s each on 16 vCPUs (AMD EPYC), summing to 74 s.", "Together these used 99 vCPU-minutes."]}}